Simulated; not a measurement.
{"formula": "ErCu4Au", "space_group": "F-43m", "property": "optical response and colour of a metal", "method": {"name": "r²SCAN", "program": "our DFT code", "known_error": "In our tests on 21 metals, its reflectance near 633 nm missed the measured one by 4 percentage points in the median, but by 19 to 28 in copper, TiN and AuAl₂, and in an earlier test by 38 in VN."}, "notes": ["The spectrum is that of independent particles, without local fields or spin–orbit coupling. The free electrons' damping isn't calculated, but taken as 0.1 eV. The transitions between bands are smeared by 0.1 eV, and their lifetimes, which would smooth peaks and dips, are left out.", "A reflectance is a flat surface's at normal incidence, and the colour is that of its mirror reflection in daylight. They and ε are means over polarisations. The film is free-standing and has that mean ε, and the sunlight is AM1.5G. The sphere is far smaller than the wavelength, and a value for a range is a mean over photon energy. The dip is the lowest clear local minimum from 390 to 750 nm, and its place is only rough.", "r²SCAN puts the filled d bands of Cu too high, so any transitions from them begin too low, in a true metal by some tenths of an eV. The 4f electrons of Er are held in the core, so every transition from or to them is missing.", "The lowest plasmon is taken as the first energy at which ε₁ rises through zero with an ε₂ under 2, or under 5 if that zero is sharp. The strongest peak of energy loss can lie far higher. Over 8 eV ε₁ often grazes zero, so the plasmon can be many eV wide, and another zero could have counted. Its energy hasn't been tested against measurement.", "The remaining notes are on the crystal's structure and ground state.", "Er is calculated as trivalent, with its 4f electrons held in the core, so their moment and levels are left out. Its PAW file is pslibrary's, regenerated with an added f projector that was set by agreement with VASP.", "The ground state's values with spin–orbit coupling are our DFT code's without it, plus the changes that VASP finds in r²SCAN, since our DFT code can't add it with our PAW files that hold 4f electrons in the core."], "values": {"unscreened_plasma_energy_of_free_electrons_eV": 3.8, "lowest_plasmon_eV": 10.24, "interband_onset_eV": null, "reflectance_percent": {"450 nm": 55, "550 nm": 49, "633 nm": 39, "650 nm": 40}, "permittivity_at_633_nm": {"ε1": 3.9, "ε2": 11}, "dip_in_reflectance": {"wavelength_nm": 630, "reflectance_percent": 39}, "interband_ε2": {"0.5 eV": 164, "0.75 eV": 54, "1 eV": 18, "1.25 eV": 7.7, "1.5 eV": 8.0, "2 eV": 12, "3 eV": 12, "5 eV": 7.2}, "colour_CIELAB": {"L*": 75, "a*": -7, "b*": -7, "C*": 10}, "sunlight_absorbed_by_an_opaque_piece_percent": 38, "daylight_through_a_10_nm_film_percent": 25, "absorption_of_a_small_sphere_in_water_um2_per_um3": {"400 to 700 nm": 17, "700 to 1350 nm": 8.9}, "mean_interband_ε2_from_800_to_2500_nm": 37}, "structure": {"cell": {"a": 7.022}, "sites": [["Er", "4a", 0, 0, 0], ["Cu", "16e", 0.6243, 0.6243, 0.6243], ["Au", "4c", 0.25, 0.25, 0.25]], "relaxed_in": "r²SCAN", "starting_structure": "a calculated one from the Materials Project"}, "ground_state": {"method": "r²SCAN", "program": "our DFT code", "energy_above_hull_meV_per_atom": 0, "magnetic_order_without_4f_moments": "none"}, "notes_on_the_results": {"notes": ["The mean ε₁ first rises through zero at 1.75 eV, but with an ε₂ of 11 that is too damped to count as a plasmon. The lowest zero that is sharp, or has little loss, is the plasmon at 10.24 eV.", "Up to 8 eV, the mean ε₂ of the transitions between bands has local peaks of 23 at 2.4 eV and 9.4 at 4.2 eV. It is already over 1 at 0.3 eV, the lowest energy that is looked at, so no onset is given. A clear window, in which it stays under 1 just above the plasmon, is looked for only where the plasmon lies under 5 eV.", "Between 0.5 and 5 eV, a small sphere of it in water absorbs with its most prominent peak at 4.80 eV, where its cross-section for each volume is 65 μm² per μm³ and ε is −0.77 + 6.8i. The sphere's plasmon needs ε₁ near −3.5 and a small ε₂."]}, "run_times": {"this_property": ["Our DFT code, r²SCAN single point with independent-particle optics (6 atoms, 9×9×9 k-mesh, 33 empty bands): 11 min on 4 vCPUs (AMD EPYC)."]}}